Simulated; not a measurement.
{"formula": "C4H12Cl3N4O2Rh", "space_group": "P-1", "property": "refractive index and optical absorption", "method": {"name": "r²SCAN+rVV10 by independent particles, moved to HSE06's gap, without excitons, local fields, phonons or spin–orbit coupling", "program": "dft", "known_error": "In our tests on three crystals of molecules or rare-gas atoms the refractive index was 6 to 9% too high, partly because their relaxed cells are denser than the measured ones."}, "notes": ["If this gap lies between the filled and the empty d levels of Rh, excitations within that shell can absorb light far below it.", "The onsets rest on HSE06's gap, which is too narrow in such crystals, and leave out excitons, which lower a real edge and so take back much of that error, or reverse it. In our two tests, that gap lay 0.3 and 0.4 eV above the measured edge of absorption.", "Coordinates of k are in the reciprocal axes of the conventional cell.", "The remaining notes are on the crystal's structure and ground state.", "In a crystal of molecules, the gap in r²SCAN+rVV10 was typically 35 to 45% narrower than by G₀W₀ in our tests."], "caution": "Some of these results are doubtful; see the notes after them.", "structure": {"cell": {"a": 8.354, "b": 8.392, "c": 8.566, "alpha": 87.77, "beta": 79.98, "gamma": 81.58}, "sites": [["Rh", "1a", 0, 0, 0], ["Rh", "1g", 0, 0.5, 0.5], ["C", "2i", 0.2702, 0.4025, 0.6552], ["C", "2i", 0.3314, 0.8676, 0.903], ["C", "2i", 0.413, 0.3155, 0.7181], ["C", "2i", 0.496, 0.8065, 0.8146], ["O", "2i", 0.2485, 0.5612, 0.6814], ["O", "2i", 0.3198, 0.8458, 0.0598], ["N", "2i", 0.1036, 0.6465, 0.6238], ["N", "2i", 0.1511, 0.8883, 0.1442], ["N", "2i", 0.1731, 0.3426, 0.5815], ["N", "2i", 0.207, 0.934, 0.8445], ["H", "2i", 0.0281, 0.6875, 0.7279], ["H", "2i", 0.1234, 0.7765, 0.1865], ["H", "2i", 0.1486, 0.743, 0.5607], ["H", "2i", 0.1687, 0.9507, 0.2403], ["H", "2i", 0.199, 0.2216, 0.5583], ["H", "2i", 0.224, 0.9476, 0.7231], ["H", "2i", 0.3887, 0.322, 0.8473], ["H", "2i", 0.4076, 0.1532, 0.1321], ["H", "2i", 0.4349, 0.1901, 0.6823], ["H", "2i", 0.4931, 0.1531, 0.3086], ["H", "2i", 0.523, 0.3709, 0.6746], ["H", "2i", 0.5152, 0.675, 0.8197], ["Cl", "2i", 0.0927, 0.2442, 0.0353], ["Cl", "2i", 0.1949, 0.5362, 0.2747], ["Cl", "2i", 0.2402, 0.9724, 0.4729]], "relaxed_in": "r²SCAN+rVV10", "starting_structure": "a measured one from the Crystallography Open Database"}, "values": {"refractive_index_at_long_wavelengths": 1.72, "electronic_permittivity": 2.97, "refractive_index_at_589_nm": 1.75, "refractive_index_at_589_nm_by_polarisation": {"at 42° from c": 1.72, "at 35° from b": 1.74, "at 18° from a": 1.8}, "birefringence_at_long_wavelengths": 0.079, "birefringence_at_589_nm": 0.086, "abbe_number": 34, "onset_of_direct_absorption_at_1_per_μm_eV": 4.31, "onset_above_band_gap_eV": 0.11, "onset_of_direct_absorption_at_10_per_μm_eV": 5.42, "direct_absorption_at_589_nm_per_μm": 0, "efficiency_of_an_ideal_solar_cell_0.5_μm_thick_by_direct_absorption_percent": 0.0}, "ground_state": {"method": "r²SCAN+rVV10", "program": "dft", "energy_above_hull_meV_per_atom": 253, "magnetic_order": "none"}, "notes_on_the_results": {"notes": ["Every transition is moved up by 1.34 eV, which makes the least direct gap 4.23 eV, as in HSE06. The band gap in HSE06 is 4.20 eV, and without phonons nothing is absorbed between the two.", "The transition across r²SCAN+rVV10's least direct gap, at the zone-boundary point k = (0.5, 0.5, 0.5), is forbidden or nearly so: its Kane energy 2|p|²/m is under 0.01 eV. The first transition at that point whose mean Kane energy is 1 eV or more lies 1.75 eV higher.", "Some polarisation reaches 1 per μm at 4.28 eV, but from 4.84 to 5.23 eV none does, and only at 5.29 eV do they all. The first polarisation lies at 42° from b and the last at 49° from c, 89° apart. In between, the strongest absorption falls back to 0.00 per μm, at 4.94 eV.", "Up to 11 eV, the mean ε₂, smoothed by 0.1 eV, has 7 peaks, of which the lowest in energy and the most prominent are 0.33 at 4.6 eV, 2.9 at 6.0 eV, 3.7 at 7.1 eV and 3.5 at 8.5 eV.", "A weaker band lies below the main absorption, and the onset at 1 per μm may be either's."]}, "run_times": {"this_property": ["HSE06 single point with band energies (52 atoms, 3×3×3 k-mesh, bands at 7 k-points): 24 s on 32 vCPUs (AMD EPYC).", "r²SCAN+rVV10 single point with independent-particle optics (52 atoms, 36 k-points, 243 bands, k·p interpolation between the k-points): 44 s on 16 vCPUs (AMD EPYC).", "r²SCAN+rVV10 single point with independent-particle optics (52 atoms, 36 k-points, 1 k-point for the optics, 86 empty bands): 27 s on 16 vCPUs (AMD EPYC).", "Together these used 32 vCPU-minutes."]}}